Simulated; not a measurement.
{"formula": "Cu2ZnTiS4", "space_group": "I-42m", "property": "relaxed structure and formation energy", "method": {"name": "r²SCAN", "program": "dft", "known_error": "On compounds other than oxides and halides in our tests, it missed measured formation enthalpies by 0.06 eV per atom and volumes by 1.6% on average. Its competing phases and elements may have used any of our builds. Put on one zero, their energies agreed within 0.13 meV per atom in nine of ten, but about one magnetic run in fifty ended in another state."}, "notes": ["A learned potential took the relaxation's first steps, and DFT finished it. No distortion of lower symmetry was looked for, except any that an order of spins or orbitals brings, so the crystal may be unstable against one.", "The hull is built from a list of measured and predicted phases of these elements, in the same method. Most of those were relaxed by a learned potential and then loosely by DFT, which in a few left the potential's cell as it was.", "In our tests the cohesive energies of 22 transition metals missed by 0.4 eV per atom on average, and a compound carries its elements' errors in proportion.", "Our list of phases has no other structure of this formula, so none was compared.", "r²SCAN puts Cu's and Ag's filled d levels too high, so such a compound's gap is typically 0.6 to 1.1 eV too narrow, and can close."], "values": {"formation_energy_eV_per_atom": -0.903, "energy_above_hull_meV_per_atom": 37, "cohesive_energy_eV_per_atom": 4.12, "band_gap_eV": 0.77, "gap_is_direct": false, "least_direct_gap_eV": 0.99, "density_g_per_cm3": 4.06, "volume_Å3_per_atom": 18.83, "magnetic_order": "none", "dimensions_of_bonding": 3, "is_polar": false, "nearest_neighbours_Å": {"Cu–S": 2.29, "Ti–S": 2.3, "Zn–S": 2.34}, "neighbours": {"Cu": "4 S at 2.29 Å [CuS₄ tetrahedron]", "Zn": "4 S at 2.34 Å [ZnS₄ tetrahedron]", "Ti": "4 S at 2.30 Å [TiS₄ tetrahedron]", "S": "2 Cu at 2.29 Å, 1 Ti at 2.30 Å and 1 Zn at 2.34 Å"}, "shortest_distances_of_other_pairs_Å": {"Cu–Zn": 3.75, "Cu–Ti": 3.75, "Cu–Cu": 3.79, "Zn–Ti": 3.79}, "lowest_mixture_of_other_formulas": [{"formula": "Cu4TiS4", "space_group": "I-42m", "share_of_atoms": 0.375, "formation_energy_eV_per_atom": -0.729, "structure_is_from": "the Materials Project"}, {"formula": "CuTi2S4", "space_group": "Fd-3m", "share_of_atoms": 0.292, "formation_energy_eV_per_atom": -1.359, "structure_is_from": "the Materials Project"}, {"formula": "ZnS", "space_group": "F-43m", "share_of_atoms": 0.25, "formation_energy_eV_per_atom": -0.982, "structure_is_from": "the Materials Project"}, {"formula": "CuS", "space_group": "R-3m", "share_of_atoms": 0.083, "formation_energy_eV_per_atom": -0.293, "structure_is_from": "our own calculations"}], "energy_above_that_mixture_meV_per_atom": 37}, "structure": {"cell": {"a": 5.353, "c": 10.512}, "sites": [["Cu", "4d", 0, 0.5, 0.25], ["Zn", "2a", 0, 0, 0], ["Ti", "2b", 0, 0, 0.5], ["S", "8i", 0.2464, 0.2464, 0.3727]], "relaxed_in": "r²SCAN", "before_relaxation": {"source": "a calculated one from the Alexandria database", "space_group": "I-42m", "cell": {"a": 5.391, "c": 10.6}, "sites": [["Cu", "4d", 0, 0.5, 0.25], ["Zn", "2a", 0, 0, 0], ["Ti", "2b", 0, 0, 0.5], ["S", "8i", 0.2454, 0.2454, 0.3727]]}}, "notes_on_the_results": {"notes": ["Through its 4 S, Cu shares corners with 4 Cu (Cu–S–Cu 111°), 4 Zn and 4 Ti. Through its 4 S, Zn shares corners with 8 Cu and 4 Ti. Through its 4 S, Ti shares corners with 8 Cu and 4 Zn.", "The formation energy is relative to fcc Cu, hcp Zn, ω-Ti (lower in r²SCAN than its usual form) and orthorhombic S₈.", "The CuS in the mixture lies 8 meV per atom below a measured form, which is in space group P6_3/mmc (COD 9009723).", "No moments survive from a start with parallel spins.", "The band gap is indirect, from the zone-boundary point k = (0.5, 0.5, 0) to Γ. The least direct gap lies at the zone-boundary point k = (0, 0, 1). Here k is in the reciprocal axes of the conventional cell."]}, "run_times": {"relaxation_and_ground_state": ["The learned potential PET-MAD, first guess at the structure, which DFT may not use (8 atoms): 13 s on 4 vCPUs (AMD EPYC).", "r²SCAN single point, 3 runs (8 atoms): from 8 s (75 k-points, spin-polarised) to 16 s (245 k-points) on 4 vCPUs (AMD EPYC), summing to 36 s.", "r²SCAN relaxation (8 atoms, 147 k-points, 4 steps): 16 s on 4 vCPUs (AMD EPYC).", "r²SCAN single point with band energies, 2 runs (8 atoms, 147 k-points): 9 s (bands at 10 k-points) and 18 s (bands at 91 k-points) on 4 vCPUs (AMD EPYC).", "Together these used 6.1 vCPU-minutes."]}}